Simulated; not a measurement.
{"formula": "MgCu", "space_group": "Pm-3m", "property": "plasma frequency and Fermi velocity", "method": {"name": "r²SCAN", "program": "The DFT code and BoltzTraP2 26.3.1", "known_error": "In our tests on 28 metals, its plasma frequencies missed the measured ones by 13% in the median and were mostly too high, most of all in the magnets Fe and FeSn, at 1.7 and 2.6 times the measured."}, "notes": ["BoltzTraP2 interpolated the bands from 231 irreducible k-points. The sums over the Fermi surface are at 300 K, without spin–orbit coupling. The plasma frequency is Drude's, unscreened. All electrons are taken to have one mean free path λ, which isn't calculated. Correlations that make electrons heavier are left out."], "caution": "The crystal's structure or ground state is in some doubt; see the notes after the results.", "structure": {"cell": {"a": 3.119}, "sites": [["Mg", "1a", 0, 0, 0], ["Cu", "1b", 0.5, 0.5, 0.5]], "relaxed_in": "r²SCAN", "starting_structure": "a calculated one from the Open Quantum Materials Database"}, "values": {"plasma_frequency_eV": 8.69, "rms_fermi_velocity_1e5_m_per_s": 12.5, "resistivity_times_mean_free_path_1e-16_ohm_m2": 8.29}, "ground_state": {"method": "r²SCAN", "program": "dft", "energy_above_hull_meV_per_atom": 50, "magnetic_order": "none"}, "notes_on_the_results": {"notes": ["On their own k-mesh, these sums have 0.28 states per eV and atom at the Fermi level.", "The remaining notes are on the crystal's structure and ground state.", "The crystal's relaxation began in space group Pmma with 4 atoms in the primitive cell, and ended within 0.03 Å of the higher symmetry of space group Pm-3m.", "Learned potentials relaxed some other structures of this formula and put them higher, and DFT didn't calculate them, so one may still be lower."]}, "run_times": {"this_property": ["r²SCAN single point with band energies, 3 runs (2 atoms, 1,458 k-points): from 5 s (bands at 110 k-points) to 6 s (bands at 320 k-points) on 4 vCPUs (AMD EPYC), summing to 17 s.", "BoltzTraP2, band interpolation and Boltzmann transport, 2 runs (2 atoms, 3 bands): 8 s (110 irreducible k-points) and 8 s (231 irreducible k-points) on 4 vCPUs (Intel Xeon).", "Together these used 2.2 vCPU-minutes."]}}